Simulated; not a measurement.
{"formula": "Sr3Ir2Sb4", "space_group": "C2/m", "property": "plasma frequency and Fermi velocity", "method": {"name": "r²SCAN+rVV10", "program": "The DFT code and BoltzTraP2 26.3.1", "known_error": "In our tests on 28 metals, its plasma frequencies missed the measured ones by 13% in the median and were mostly too high, most of all in the magnets Fe and FeSn, at 1.7 and 2.6 times the measured."}, "notes": ["BoltzTraP2 interpolated the bands from 746 irreducible k-points. The sums over the Fermi surface are at 300 K, without spin–orbit coupling. The plasma frequency is Drude's, unscreened. All electrons are taken to have one mean free path λ, which isn't calculated. Correlations that make electrons heavier are left out."], "values": {"plasma_frequency_eV": 2.44, "rms_fermi_velocity_1e5_m_per_s": 4.03, "resistivity_times_mean_free_path_1e-16_ohm_m2": 35.7, "lowest_plasma_frequency_eV": 1.2, "highest_plasma_frequency_eV": 3.22, "resistivity_times_mean_free_path_along_best_axis_1e-16_ohm_m2": 20.5, "resistivity_times_mean_free_path_along_worst_axis_1e-16_ohm_m2": 114}, "structure": {"cell": {"a": 12.063, "b": 4.626, "c": 9.133, "beta": 108.08}, "sites": [["Sr", "2a", 0, 0, 0], ["Sr", "4i", 0.3813, 0, 0.3037], ["Ir", "4i", 0.299, 0, 0.6142], ["Sb", "4i", 0.1006, 0, 0.3907], ["Sb", "4i", 0.2943, 0, 0.904]], "relaxed_in": "r²SCAN+rVV10", "starting_structure": "a calculated one from the Alexandria database"}, "ground_state": {"method": "r²SCAN+rVV10", "program": "dft", "energy_above_hull_meV_per_atom": 118, "magnetic_order": "none"}, "notes_on_the_results": {"notes": ["The plasma frequency is 3.22 eV along b, 2.45 at 19° from c and 1.20 at 19° from the normal to the bc plane, with a root mean square of 2.44. On their own k-mesh, these sums have 0.38 states per eV and atom at the Fermi level.", "The resistivity times λ is 20.5 × 10⁻¹⁶ Ω m² along b, 37.8 at 17° from c and 114 at 17° from the normal to the bc plane, with a harmonic mean of 35.7."]}, "run_times": {"this_property": ["r²SCAN+rVV10 single point with band energies, 5 runs (9 atoms, 200 k-points): from 16 s (bands at 104 k-points) to 44 s (bands at 746 k-points) on 16 vCPUs (Intel Xeon), summing to 2.8 min.", "BoltzTraP2, band interpolation and Boltzmann transport, 3 runs (9 atoms, 6 bands): from 4 s (104 irreducible k-points) to 6 s (746 irreducible k-points) on 4 vCPUs (AMD EPYC), summing to 14 s.", "Together these used 45 vCPU-minutes."]}}